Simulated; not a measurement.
{"formula": "TaNi12Sn3", "space_group": "P4/mmm", "property": "Mössbauer parameters", "of": {"nucleus": "119Sn"}, "method": {"name": "r²SCAN", "program": "dft", "known_error": "In our tests its isomer shifts missed 27 measured ones by 0.12 mm/s on average, and its splittings were typically a quarter off, and too large for tin(II)."}, "notes": ["The parameters are for atoms at rest. Velocities are for the γ ray of 23.87 keV. The splitting has the sign of eQVzz, for the excited level's tabulated quadrupole moment Q of −132 mb (Stone, IAEA, INDC(NDS)-0833, 2021). A site's number counts its element's sites in the structure's order.", "The isomer shift is against CaSnO₃ or SnO₂, from the density at the nucleus by a straight line that is fitted to the measured shifts of 27 sites. How well it ranks similar crystals hasn't been tested.", "Spin–orbit coupling is left out, which can move the gradients at and beside Ta and Sn. In our tests it moved some heavy elements' by next to nothing, and Bi's in Bi₂Se₃ by over half."], "values": {"sites": {"Sn1": {"isomer_shift_mm_per_s": 1.39, "quadrupole_splitting_mm_per_s": -0.01, "Vzz_1e21_V_per_m2": 0.074, "asymmetry": 0, "Vzz_axis": "along c"}, "Sn2": {"isomer_shift_mm_per_s": 1.37, "quadrupole_splitting_mm_per_s": -0.13, "Vzz_1e21_V_per_m2": 1.53, "asymmetry": 0, "Vzz_axis": "along c"}}, "mean_isomer_shift_mm_per_s": 1.38}, "structure": {"cell": {"a": 3.678, "c": 14.667}, "sites": [["Ta", "1a", 0, 0, 0], ["Ni", "1c", 0.5, 0.5, 0], ["Ni", "1d", 0.5, 0.5, 0.5], ["Ni", "2h", 0.5, 0.5, 0.2464], ["Ni", "4i", 0, 0.5, 0.1195], ["Ni", "4i", 0, 0.5, 0.3737], ["Sn", "1b", 0, 0, 0.5], ["Sn", "2g", 0, 0, 0.2495]], "relaxed_in": "r²SCAN", "starting_structure": "a calculated one from the Alexandria database"}, "ground_state": {"method": "r²SCAN", "program": "dft", "energy_above_hull_meV_per_atom": 0, "magnetic_order": "none"}, "notes_on_the_results": {"notes": ["By Löwdin's projections, Sn1's valence shell holds 1.46 s and 3.04 p electrons, of which the p orbital along the axis of Vzz holds 1.02 electrons, and the two across it 1.01 each on average; Sn2's valence shell holds 1.46 s and 3.09 p electrons, of which the p orbital along the axis of Vzz holds 1.03 electrons, and the two across it 1.03 each on average. These counts move charge from anions to cations, so they compare only between sites with like neighbours, and to about 0.03 electron. In our tests an imbalance of under 0.2 electron followed the gradient poorly. In a few test crystals an s electron was worth about +3.6 mm/s of shift, and a p electron −0.4."]}, "run_times": {"this_property": ["r²SCAN single point with electric field gradients (16 atoms, 864 k-points): 29 s on 16 vCPUs (Intel Xeon).", "r²SCAN single point with electric field gradients (16 atoms, 484 k-points): 73 s on 4 vCPUs (Intel Xeon).", "r²SCAN single point (16 atoms, 1,014 k-points): 59 s on 16 vCPUs (Intel Xeon).", "Together these used 28 vCPU-minutes."]}}